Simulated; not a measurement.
{"formula": "Y3MgCo8", "space_group": "R3m", "property": "orbital make-up of the electronic states", "method": {"name": "r²SCAN, with Löwdin's projections of the states", "program": "our DFT code", "known_error": "In our tests on 61 crystals, our DFT code and VASP agreed within 0.05 eV on a centre and 1 point on a share nine times in ten, but another choice of orbitals often changes a share by 10 to 60% of itself, and typically moves a centre by 0.1 eV, or by 0.3 for an early metal's d and 0.7 for a metal's p."}, "notes": ["Our DFT code projects the states on free atoms' orbitals, made orthogonal by Löwdin's method, and our own script averages over energy, so counts and shares are approximate.", "A shell's centre is the mean energy of the middle 80% of its filled states, over all its element's atoms, and its marks are the means around their 10% and 90% points. Its count includes its share of the bonds, so a formally empty shell has one too.", "Energies are from the Fermi level, and states are counted down to −12 eV, or −17 for Y 4d. A shell may have gaps between its marks, so its centre is a mean and needn't be a level. Weight in a distant band can pull a mark far out, and the centre too.", "Densities of states are of both spins, and are converged to about 5%, except beside narrow peaks and in dips. Those at the Fermi level are averaged over about 0.1 eV, so beside a steep edge they take in its tail.", "The rest of the states lies in shells that aren't named, such as most elements' outer s, or in no orbital, as between the atoms. Most metals' empty p shells aren't projected on, so their neighbours' counts and shares take in part of that weight.", "The d shell of Y is wide enough to take in part of the neighbours' states, so its weight in the filled states and at the Fermi level can be too high.", "The remaining notes are on the crystal's structure and ground state.", "r²SCAN puts the magnetic metals Cr, Fe and Co too low in energy beside many of their compounds, so one that has been made can seem unstable, most of all where that element is among its competing phases.", "r²SCAN can give a metal moments that are too large, or that the real one lacks, and can choose the wrong order."], "values": {"filled_shells": {"Y 4d": {"electrons_per_atom": 2.5, "centre_eV": -2.48, "lower_mark_eV": -4.6, "upper_mark_eV": -0.7}, "Co 3d": {"electrons_per_atom": 7.8, "centre_eV": -2.4, "lower_mark_eV": -3.9, "upper_mark_eV": -0.9}}, "states_at_the_fermi_level_per_eV_per_atom": 0.89, "mean_states_per_eV_per_atom_in_ranges_from_the_fermi_level": {"−1.5 to 0 eV": 1.01, "−0.3 to 0 eV": 0.86, "0 to 0.3 eV": 0.89, "0 to 1.5 eV": 0.93}, "shares_at_the_fermi_level_percent": {"Co 3d": 75, "Y 4d": 12, "the rest": 13}, "states_at_the_fermi_level_per_eV_per_atom_of_its_element": {"Y 4d": 0.43, "Co 3d": 1.0}}, "structure": {"cell": {"a": 5.026, "c": 24.683}, "sites": [["Y", "3a", 0, 0, 0], ["Y", "3a", 0, 0, 0.1285], ["Y", "3a", 0, 0, 0.5075], ["Mg", "3a", 0, 0, 0.629], ["Co", "3a", 0, 0, 0.3118], ["Co", "3a", 0, 0, 0.816], ["Co", "9b", 0.1624, 0.8376, 0.9004], ["Co", "9b", 0.167, 0.833, 0.3968]], "relaxed_in": "r²SCAN", "starting_structure": "a calculated one from the Alexandria database"}, "ground_state": {"method": "r²SCAN", "program": "our DFT code", "energy_above_hull_meV_per_atom": 50, "magnetic_order": "ferromagnetic"}, "notes_on_the_results": {"notes": ["Within 1.5 eV of the Fermi level the density of states, per eV and atom and averaged over about 0.1 eV, is highest (1.57) at −1.40 eV. Within 1.5 eV of the Fermi level it is lowest (0.54) at −0.45 eV."]}, "run_times": {"this_property": ["Our DFT code, r²SCAN single point with density of states (12 atoms, 8×8×8 k-mesh, 15×15×15 k-mesh for the density of states, spin-polarised): 3.1 min on 16 vCPUs (AMD EPYC)."]}}